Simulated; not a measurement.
{"formula": "C18H22I2N2O7", "space_group": "C2", "property": "orbital make-up of the electronic states", "method": {"name": "r²SCAN+rVV10, with Löwdin's projections of the states", "program": "our DFT code", "known_error": "In our tests on 61 crystals, our DFT code and VASP agreed within 0.05 eV on a centre and 1 point on a share nine times in ten, but another choice of orbitals often changes a share by 10 to 60% of itself, and typically moves a centre by 0.1 eV, or by 0.3 for an early metal's d and 0.7 for a metal's p."}, "notes": ["Our DFT code projects the states on free atoms' orbitals, made orthogonal by Löwdin's method, and our own script averages over energy, so counts and shares are approximate.", "A shell's centre is the mean energy of the middle 80% of its filled states, over all its element's atoms, and its marks are the means around their 10% and 90% points. Its count includes its share of the bonds, so a formally empty shell has one too.", "Energies are from the valence-band top, and states are counted down to −12 eV. A shell may have gaps between its marks, so its centre is a mean and needn't be a level. Weight in a distant band can pull a mark far out, and the centre too.", "The shares of the highest filled and the lowest empty state are means over any states that are degenerate with them. Those within 0.3 eV can differ, since a flatter band nearby can outweigh that state.", "The rest of the states lies in shells that aren't named, such as most elements' outer s, or in no orbital, as between the atoms.", "These states are calculated without spin–orbit coupling, which would split I 5p.", "The remaining notes are on the crystal's structure and ground state.", "In a crystal of molecules, the gap in r²SCAN+rVV10 was typically 35 to 45% narrower than by G₀W₀ in our tests."], "caution": "Some of these results are doubtful; see the notes after them.", "values": {"filled_shells": {"C 2p": {"electrons_per_atom": 2.6, "centre_eV": -5.13, "lower_mark_eV": -9.5, "upper_mark_eV": -1.2}, "H 1s": {"electrons_per_atom": 0.6, "centre_eV": -6.55, "lower_mark_eV": -10.0, "upper_mark_eV": -3.4}, "O 2p": {"electrons_per_atom": 4.7, "centre_eV": -4.15, "lower_mark_eV": -8.4, "upper_mark_eV": -1.6}, "N 2p": {"electrons_per_atom": 3.9, "centre_eV": -8.13, "lower_mark_eV": -9.8, "upper_mark_eV": -4.8}, "I 5p": {"electrons_per_atom": 4.9, "centre_eV": -1.62, "lower_mark_eV": -4.4, "upper_mark_eV": -0.4}}, "shares_within_0.3_eV_of_the_valence_band_top_percent": {"C 2p": 57, "I 5p": 25, "O 2p": 15, "H 1s": 1, "the rest": 2}, "shares_within_0.3_eV_of_the_conduction_band_bottom_percent": {"C 2p": 66, "I 5p": 12, "H 1s": 4, "O 2p": 2, "the rest": 15}, "shares_of_the_highest_filled_state_percent": {"C 2p": 57, "I 5p": 24, "O 2p": 16, "H 1s": 1, "the rest": 2}, "shares_of_the_lowest_empty_state_percent": {"C 2p": 36, "I 5p": 25, "H 1s": 9, "O 2p": 5, "the rest": 24}}, "structure": {"cell": {"a": 18.594, "b": 5.871, "c": 9.484, "beta": 91.02}, "sites": [["C", "4c", 0.0733, 0, 0.237], ["C", "4c", 0.094, 0.2197, 0.4616], ["C", "4c", 0.1115, 0.0339, 0.3768], ["C", "4c", 0.1197, 0.0461, 0.1076], ["C", "4c", 0.1254, 0.2455, 0.5946], ["C", "4c", 0.1562, 0.2779, 0.1196], ["C", "4c", 0.1628, 0.8792, 0.4278], ["C", "4c", 0.1778, 0.093, 0.6437], ["C", "4c", 0.197, 0.911, 0.5574], ["H", "4c", 0.0272, 0.1146, 0.2292], ["H", "4c", 0.0348, 0.5656, 0.0449], ["H", "4c", 0.0524, 0.8265, 0.2287], ["H", "4c", 0.0541, 0.3411, 0.4242], ["H", "4c", 0.0856, 0.0406, 0.0126], ["H", "4c", 0.1537, 0.7019, 0.1046], ["H", "4c", 0.1748, 0.7262, 0.3684], ["H", "4c", 0.2017, 0.8737, -0.0011], ["H", "4c", 0.2155, 0.8861, 0.1682], ["H", "4c", 0.2365, 0.7889, 0.5958], ["H", "4c", 0.2373, -0.0124, 0.8015], ["O", "2a", 0, 0.6677, 0], ["O", "4c", 0.1163, 0.4489, 0.1272], ["O", "4c", 0.2071, 0.1229, 0.7737], ["O", "4c", 0.224, 0.2782, 0.127], ["N", "4c", 0.1756, 0.8669, 0.0933], ["I", "4c", 0.0873, 0.4924, 0.7349]], "relaxed_in": "r²SCAN+rVV10", "starting_structure": "a measured one from the Crystallography Open Database"}, "ground_state": {"method": "r²SCAN+rVV10", "program": "our DFT code", "energy_above_hull_meV_per_atom": 198, "magnetic_order": "none"}, "notes_on_the_results": {"notes": ["What a shell has below the lowest energy that is counted, as in the 2s bands of N, O and F, is left out, so its count can be short. That limit may run through a band here, so the marks and centres of H 1s may depend on it."]}, "run_times": {"this_property": ["Our DFT code, r²SCAN+rVV10 single point with density of states (51 atoms, 75 k-points, 600-point k-mesh for the density of states): 3.2 min on 16 vCPUs (AMD EPYC)."]}}